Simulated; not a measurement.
{"subject": "Diffusion of one Re adatom on monolayer 1T-HfSe₂", "series": ["Adatoms on monolayer 1T-HfSe₂, in which the adatom changes", "Re adatoms on free-standing monolayers, in which the monolayer changes"], "substrate": "The cell has Hf₁₆Se₃₂ and one adatom, in 15.02 × 15.02 Å at 60°, and is 18.6 Å high. The sheet is free-standing, with no atom held, and its unstrained r²SCAN+rVV10 lattice constant is 3.755 Å. The clean slab was relaxed in each semilocal method, also from one random shake, which found nothing lower by over 0.02 eV.", "method": {"r²SCAN+rVV10": "Plane-wave PAW in the DFT code, with a cutoff of 450 eV (the middle of a smooth one), 2 × 2 k-points centred on Γ, Gaussian smearing of 0.01 eV extrapolated to zero, and a dipole correction. Spin is collinear, with a free moment. Each site and saddle is converged to 0.03 eV/Å on DFT's own forces, and each saddle's DFT curvature along its path is negative or nearly zero, unless a doubt says otherwise. Forces had an SCF tolerance of 1e-6 eV an atom, which is looser than the default. Each energy had the default, and the program's search for lower electronic states.", "rev-vdW-DF2": "Converged in the same way at its own lattice constant (-0.1%), with a cutoff of 420 eV. r²SCAN+rVV10's points didn't give its barriers, so it had a search of its own, from those paths.", "PBEsol": "Converged in the same way at its own lattice constant (-1.2%), with a cutoff of 420 eV. r²SCAN+rVV10's points didn't give its barriers, so it had a search of its own, from those paths.", "HSE06+D3(BJ)": "Single points on r²SCAN+rVV10's structures, at 420 eV, with the search for lower electronic states. D3 has its published weights, under which its coefficients can jump along a path, so the barriers are HSE06's without it. Only each route's highest saddle was repeated.", "search": "The learned potential PET-MAD-S v1.6.0 and then PET-OMat-S v1.0.0, corrected to this case's 38 r²SCAN+rVV10 points, proposed the structures. From 8 unlike places it found 2 sites and traced 3 paths between sites. Exchange with the surface's atoms isn't covered. Every energy here is DFT's, but which sites a saddle joins, and the stability of each point in other directions, rest on that corrected potential.", "left_out": "The energies have no zero-point or thermal part, and no spin–orbit coupling. The cell is neutral, and the surface has no defects but those named."}, "known_errors": ["Against 87 measured barriers on flat faces, mostly of metals, r²SCAN+rVV10's median error is 26% (0.08 eV), more often too high than too low, which misses our mark of 20%. Between cases that share an adatom or a substrate and differ by over 0.1 eV, it has the right order in 169 of 186 pairs, with a mean error of 47% of the mean difference. The measurements have errors too, and those of different laboratories sometimes differ severalfold. Only 9 of them aren't on metals (Ge(001), Si(001), TiO2(110), graphene), and there the median error is 31% (0.09 eV), or 26% in PBEsol.", "Against 26 measured adsorption energies of metal atoms, nearly all on metals, r²SCAN+rVV10's median error is 26% (0.53 eV; always guessing the measured median gives 15%), and it binds too strongly in 21. That misses our mark of 10%.", "A harder search from other starts, begun on another potential, was made for 10 random cases of this sort. It changed 1 of 8 barriers by over 0.03 eV (+0.03 eV), and 1 more had a value in only one of the searches. Rearranged structures are only met by chance, and it met one over 0.1 eV below the usual search's lowest in none of those cases. In one its lowest site was 0.4 eV (15%) higher.", "In 5 random cases on sheets, a wider cell changed barriers by a mean of 0.01 eV (2% of their mean size) and at most 0.02 eV, and adsorption energies by a mean of 0.03 eV (1% of their mean size) and at most 0.08 eV. In 1 case the larger cell gave no barrier."], "meanings": "An adsorption energy is from the clean slab and the free atom, and is negative where the atom binds. A barrier for hopping is the highest saddle on the lowest route that was found from the adatom's lowest site to a copy of it, less that site's energy. A structure counts as rearranged, and not as a site, if an atom of the slab has left its place, or if the adatom lies over 2 Å below where it would touch the slab from above (by covalent radii).", "energies_eV": {"barrier for hopping, in the easiest direction": {"r²SCAN+rVV10": 0.528, "rev-vdW-DF2": 0.432, "PBEsol": 0.519, "HSE06": 0.526}, "adsorption energy": {"r²SCAN+rVV10": -3.687, "rev-vdW-DF2": -4.145, "PBEsol": -4.986, "HSE06+D3(BJ)": -3.404}}, "agreement_between_methods": ["The barrier for hopping spans 0.096 eV among these 4 methods, or 19% of their mean size.", "The adsorption energy spans 1.582 eV among these 4 methods, or 39% of their mean size.", "They agree on the sign of each energy that more than one of them gives."], "rates_per_second": {"about": "At 25, 100, 250 and 400 °C, for crossing one copy of that saddle from the site that its barrier counts from, by transition-state theory with no tunnelling or recrossing. The prefactors haven't been checked against measurements, and an error of 0.1 eV in a barrier changes a rate 49-fold at 25 °C and 5.6-fold at 400 °C.", "hopping, in the easiest direction": {"prefactor": "6.2e12, 7.8e12, 1.1e13, 1.4e13 (assumed to be kT/h, so these rates may be tenfold off or more)", "r²SCAN+rVV10": "7.4e3, 5.7e5, 8.9e7, 1.6e9", "rev-vdW-DF2": "3.1e5, 1.1e7, 7.5e8, 8.2e9", "PBEsol": "1.0e4, 7.6e5, 1.1e8, 1.8e9", "HSE06": "8.0e3, 6.1e5, 9.3e7, 1.6e9", "fastest_over_slowest": "42, 20, 8.4, 5.2"}}, "routes_in_r²SCAN+rVV10": {"barrier for hopping, in the easiest direction": "Routes of this height span the whole plane. On the corrected potential one of them has 3 moves, of 1.3, 1.9 and 1.3 Å, and advances by (-1.9, -3.2) Å."}, "sites_and_saddles_in_r²SCAN+rVV10": {"lowest site": {"place": "the site above a chalcogen of the lower plane", "nearest_neighbours_A": "1 Se at 2.39, 2 Se at 2.42, 2 Hf at 2.80, 1 Hf at 2.85", "height_over_the_clean_slab's_outermost_atom_A": 0.45, "most_displaced_atom_of_the_slab": "Se, by 0.35 Å", "adatom's_Bader_charge_e": 0.04, "adatom's_Hirshfeld_moment_muB": 0.77, "cell's_moment_muB": 1.0, "highest_filled_and_lowest_empty_level_at_the_sampled_k_points_from_the_vacuum_eV": {"r²SCAN+rVV10": [-5.16, -4.98], "HSE06+D3(BJ)": [-5.39, -4.71]}, "atoms_around_the_adatom_A": "Re 0.00 0.00 0.00; Se 2.06 -1.19 -0.22; Se -0.05 2.40 -0.29; Se -2.10 -1.16 -0.29; Hf -0.05 -2.02 -1.94; Hf 1.73 1.05 -1.94; Hf -1.83 1.06 -1.90; Se -0.05 0.03 -3.67"}, "saddle of the hop": {"energy_over_the_lowest_site_eV": 0.528, "nearest_neighbours_A": "1 Se at 2.37, 1 Se at 2.51, 1 Hf at 2.55, 1 Se at 2.58, 1 Hf at 2.76", "height_over_the_clean_slab's_outermost_atom_A": -0.07, "most_displaced_atom_of_the_slab": "Se, by 1.16 Å, with its neighbours 1 Re at 2.37, 1 Hf at 2.59 Å", "adatom's_Bader_charge_e": -0.04, "adatom's_Hirshfeld_moment_muB": 0.5, "cell's_moment_muB": 1.0, "highest_filled_and_lowest_empty_level_at_the_sampled_k_points_from_the_vacuum_eV": {"r²SCAN+rVV10": [-5.46, -5.01], "HSE06+D3(BJ)": [-5.67, -4.81]}, "adatom's_rough_share_of_the_motion_along_the_path": 0.27, "atoms_around_the_adatom_A": "Re 0.00 0.00 0.00; Se 1.22 -1.78 0.98; Se -1.09 2.26 0.01; Hf 0.80 0.91 -2.24; Se -2.42 -0.86 0.22; Hf -0.89 -2.11 -1.53; Se 2.39 1.84 -0.16; Hf -2.79 1.06 -1.65; Hf 2.61 -2.12 -1.17; Se -1.24 -0.16 -3.48"}, "other site 1": {"energy_over_the_lowest_site_eV": 0.352, "nearest_neighbours_A": "2 Se at 2.44, 1 Hf at 2.52, 1 Se at 2.65, 1 Se at 2.82, 2 Hf at 2.98", "height_over_the_clean_slab's_outermost_atom_A": -0.24, "most_displaced_atom_of_the_slab": "Hf, by 1.05 Å, with its neighbours 1 Re at 2.52, 1 Se at 2.59, 2 Se at 2.60 Å", "adatom's_Bader_charge_e": 0.0, "adatom's_Hirshfeld_moment_muB": 0.6, "cell's_moment_muB": 1.0, "highest_filled_and_lowest_empty_level_at_the_sampled_k_points_from_the_vacuum_eV": {"r²SCAN+rVV10": [-5.61, -5.12]}, "atoms_around_the_adatom_A": "Re 0.00 0.00 0.00; Se 2.37 0.11 0.58; Se -2.37 0.11 0.58; Hf 0.00 -0.92 -2.35; Se 0.00 -2.65 -0.08; Se 0.00 2.79 0.35; Hf 1.81 1.92 -1.39; Hf -1.81 1.92 -1.39; Se 0.00 1.44 -3.42; Hf -3.81 -1.07 -1.31; Hf 3.81 -1.07 -1.31"}}, "in_the_other_searches": {"rev-vdW-DF2": {"lowest site": {"place": "the site above a chalcogen of the lower plane", "nearest_neighbours_A": "3 Se at 2.41, 2 Hf at 2.82, 1 Hf at 2.83", "size_of_the_adatom's_moment_muB": 0.55}, "saddle of the easiest hop": {"nearest_neighbours_A": "1 Se at 2.37, 1 Hf at 2.48", "size_of_the_adatom's_moment_muB": 0.62}}, "PBEsol": {"lowest site": {"place": "the site above a chalcogen of the lower plane", "nearest_neighbours_A": "3 Se at 2.39, 2 Hf at 2.81, 1 Hf at 2.82", "size_of_the_adatom's_moment_muB": 0.55}, "saddle of the easiest hop": {"nearest_neighbours_A": "1 Se at 2.35, 1 Se at 2.45, 1 Se at 2.47, 1 Hf at 2.47", "size_of_the_adatom's_moment_muB": 0.57}}}, "clean_surface": {"band_edges_on_a_Γ_centred_3x3_mesh_from_the_vacuum_eV": {"r²SCAN+rVV10": [-5.9, -4.94], "HSE06+D3(BJ)": [-6.1, -4.78]}, "the_same_at_the_k_points_of_the_adatom's_runs,_which_can_miss_the_edges": {"r²SCAN+rVV10": [-5.9, -4.95], "HSE06+D3(BJ)": [-6.1, -4.78]}}, "free_atom": {"moment_muB": {"r²SCAN+rVV10": 5.0, "rev-vdW-DF2": 5.0, "PBEsol": 5.0, "HSE06+D3(BJ)": 5.0}}, "run_times": ["r²SCAN+rVV10 scan of a sheet's lattice constant in the DFT code (3 atoms): 20 s on 8 vCPUs (AMD EPYC).", "r²SCAN+rVV10 relaxation of a clean slab (48 atoms): 264 s on 16 vCPUs (AMD EPYC).", "search for sites and paths on the learned potential PET-MAD-S v1.6.0 (49 atoms): 144 s on 8 vCPUs (AMD EPYC).", "r²SCAN+rVV10 single points that steer the search in the DFT code, 6 runs (49 atoms): 13 to 29 s each on one H100.", "search for sites and paths on the learned potential PET-OMat-S v1.0.0, corrected to the DFT points so far, 10 runs (49 atoms): 82 to 349 s each on 8 vCPUs (AMD EPYC, Intel Xeon).", "r²SCAN+rVV10 points that settle a minimum, and its search for lower states, in the DFT code, 3 runs (49 atoms): 40 to 99 s each on one H100.", "r²SCAN+rVV10 points that settle a saddle, and its search for lower states, in the DFT code, 2 runs (49 atoms): 44 to 53 s each on one H100.", "r²SCAN+rVV10 single point of a clean slab, with the search for lower states, in the DFT code (48 atoms): 236 s on 16 vCPUs (AMD EPYC).", "r²SCAN+rVV10 states of a free atom in the DFT code (1 atoms): 34 s on 8 vCPUs (AMD EPYC).", "r²SCAN+rVV10 single point of a clean slab, for its band edges, in the DFT code (48 atoms): 9 s on one H200.", "rev-vdW-DF2 scan of a sheet's lattice constant in the DFT code (3 atoms): 25 s on 8 vCPUs (AMD EPYC).", "rev-vdW-DF2 relaxation of a clean slab, 2 runs (48 atoms): 17 to 152 s each on 16 vCPUs (AMD EPYC).", "rev-vdW-DF2 single point of a clean slab, with the search for lower states, in the DFT code (48 atoms): 123 s on 16 vCPUs (AMD EPYC).", "rev-vdW-DF2 states of a free atom in the DFT code (1 atoms): 17 s on 8 vCPUs (AMD EPYC).", "rev-vdW-DF2 points that settle a minimum, and its search for lower states, in the DFT code, 3 runs (49 atoms): 28 to 35 s each on one H100.", "rev-vdW-DF2 points that settle a saddle, and its search for lower states, in the DFT code, 2 runs (49 atoms): 30 to 40 s each on one H100.", "rev-vdW-DF2 single points that steer the search in the DFT code, 2 runs (49 atoms): 17 to 26 s each on one H100.", "PBEsol scan of a sheet's lattice constant in the DFT code (3 atoms): 18 s on 8 vCPUs (AMD EPYC).", "PBEsol relaxation of a clean slab, 2 runs (48 atoms): 10 to 121 s each on 16 vCPUs (AMD EPYC).", "PBEsol single point of a clean slab, with the search for lower states, in the DFT code (48 atoms): 105 s on 16 vCPUs (AMD EPYC).", "PBEsol states of a free atom in the DFT code (1 atoms): 11 s on 8 vCPUs (AMD EPYC).", "PBEsol points that settle a minimum, and its search for lower states, in the DFT code, 2 runs (49 atoms): 29 to 34 s each on one H100.", "PBEsol points that settle a saddle, and its search for lower states, in the DFT code, 2 runs (49 atoms): 38 to 59 s each on one H100.", "PBEsol single points that steer the search in the DFT code, 3 runs (49 atoms): 16 to 20 s each on one H100.", "HSE06+D3(BJ) single point of a clean slab, with the search for lower states, in the DFT code (48 atoms): 45 s on one H200.", "HSE06+D3(BJ) states of a free atom in the DFT code (1 atoms): 40 s on 8 vCPUs (AMD EPYC 9755).", "HSE06+D3(BJ) single point of a clean slab, for its band edges, in the DFT code (48 atoms): 15 s on one H200.", "HSE06+D3(BJ) single points, with the search for lower states, in the DFT code (49 atoms): 102 s on one H100."]}